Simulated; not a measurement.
{"film": "amorphous In–Ga oxide (In:Ga = 2:1)", "defect": "an added water molecule", "series": "Water molecules in amorphous In–Ga oxide (In:Ga = 2:1), from site to site", "method": "Plane-wave PAW DFT in our DFT code, at the one k-point (¼, ¼, ¼) and at the film's own fixed lattice. r²SCAN found the structures, with the middle of a smooth cutoff at 330 eV in the searches and then at 540 eV. HSE06, DD-PBE0 and HISS are single points at those structures, at 510 eV. DD-PBE0 has 1/ε∞ = 0.259 of exact exchange, by the film's calculated ε∞, and HISS is a double range-separated hybrid. An even number of electrons was relaxed without spin, and then tested for a lower magnetic state in r²SCAN, but not in the hybrids. \"HSE06, relaxed\" is no single point, but has each structure converged again in HSE06. At each charge DFT relaxed starting structures about the site. Where a first round of those gave a form of the wanted sort, with an even number of electrons, a learned potential proposed more. The lowest form of that sort was taken, which needn't be the lowest in the cell. Where hops were searched, it then settled, step by step, into any lower minimum that it reaches with its charge kept, either over less than 0.2 eV or, if that minimum is no hop away, by a way no higher than its lowest hop. The film wasn't annealed about it. Only the neutral molecule was searched, whole or split into two hydroxyls. For those, each H in turn was also tried on every O within 6 Å of the chosen one, so they needn't be neighbours. The first starts lay within about 3.5 Å of the chosen O, and were followed wherever they relaxed to. No dispersion correction was added, which would lower a molecule's energy in the film. Its turning and rattling are treated as harmonic vibrations, which is crude in a wide void. A formation energy counts from the free molecule at rest. The edges are from a 2×2×2 mesh through Γ. Electrons that spread over more than a quarter of the atoms are the band's, and give no value. Atoms' charges and spins, lengths and harmonic wavenumbers are r²SCAN's, the last with all but the defect's own atoms held. A free energy adds the ideal gases, those atoms' modes and an O₂'s spin states, less the chosen O's three modes for each O of the film that those atoms include or replace, and no other change in the film's vibrations or edges. To see whether the glass itself had relaxed, each of r²SCAN's forms was undone and relaxed, which can miss a gain. A form one hop away wasn't, and may include one. It's the end of a hop that was recorded, and others may end lower. In, Ga and Zn count as bonded to O, F or N within 2.65, 2.35 and 2.5 Å, and to Cl within 0.35 more. Two anions are bonded within 2.1 Å, or 2.3 with Cl. A metal's count of O leaves out an added O₂. Its bond to O is broken or made if it passes that length by 0.15 Å on both sides. Coordinates are in Å from the middle of the defect's anions, or from the O that has most of a lone hole, as are a form's distances to the chosen site and to other forms. The film's change leaves out any atom that is added or taken out, with its bonds.", "film's_making": "The film is modelled by 8 cubic, periodic and stoichiometric cells of 180 atoms, with no surface and no hydrogen of their own. A learned potential cooled each from a melt, at 10 K/ps from 1,900 to 700 K, at no pressure. r²SCAN relaxed the cells to zero pressure, though a cube keeps a shear stress of about 1 GPa, and aged them: it put a vacancy (neutral, and +2) or a proton at each O, or a hydride beside each metal atom, relaxed, undid that and relaxed again, and kept any form that was over 0.04 eV lower with no O–O or metal–metal bond. A wider search can still find lower ones. A sputtered or ALD film isn't made so, and its structure may differ.", "known_errors": "At 30 sites of ten such defects in three compositions, r²SCAN's search was repeated with up to twice the starts and other random shakes. Of their 55 forms, 51 kept their energy within 0.05 eV. The other four differed by 0.3 to 0.5 eV (20 to 35% of r²SCAN's mean gap), two each way, so a search can miss a lower form. In cells four times as large, relaxed again in r²SCAN at the lower cutoff and with no new search, 55 formation energies moved by 0.13 eV, and 39 levels by 0.12 (root mean squares; both about 9% of that gap). Those of charged added O, of two holes and of two trapped electrons moved by up to 0.5. At the same structures, 16 r²SCAN levels differed in VASP by 0.04 eV, and 47 formation energies by 0.08 (root mean squares; 3 and 6% of that gap).", "lab_check": "No energy or level of this defect in an amorphous film was compared with a measurement, so those and their trends with composition are unchecked. In crystals, the enthalpies of making Zn(OH)₂, GaOOH and In(OH)₃ from their metals' oxides and water vapour were compared with measured ones, at 298 K and with r²SCAN's harmonic modes. HSE06's were 20% off (0.14 eV for each H₂O; a root mean square), within our bar of 0.2 eV, DD-PBE0's 19%, HISS's 18% and r²SCAN's 6%. HSE06's changes between metals were off by 97% of the measured changes (0.2 eV), which misses our bar of 50%, mostly as it binds GaOOH's water too weakly. The other hybrids' were about as far off, and r²SCAN's by 25%.", "cell": {"atoms": "In48 Ga24 O108", "side_Å": 13.19, "film's_density_g/cm³": 6.44}, "site": "cell 3, site 142, an O that was chosen beside its cell's widest void", "cell's_gap_eV": {"r²SCAN": 1.37, "HSE06": 2.39, "DD-PBE0": 3.17, "HISS": 3.37, "HSE06, relaxed": 2.44}, "charges": [{"charge": "0", "starting_structures": "176", "it_is": "two hydroxyls", "its_anions": [{"atom": "O", "its_metals_(and_how_many_O_each_has)": "In at 2.16 Å (6 O), In at 2.20 Å (6 O), In at 2.46 Å (6 O)", "Bader_charge_e": -1.3}, {"atom": "O", "its_metals_(and_how_many_O_each_has)": "Ga at 2.07 Å (5 O), Ga at 2.09 Å (6 O), In at 2.38 Å (6 O)", "Bader_charge_e": -1.25}], "hydrogen": [{"nearest_O_Å": 0.968, "next_O_Å": 2.42, "between_those_O_Å": 2.82, "nearest_O's_metals": "Ga at 2.07 Å (5 O), Ga at 2.09 Å (6 O), In at 2.38 Å (6 O)", "other_H_Å": 5.606, "Bader_charge_e": 0.57}, {"nearest_O_Å": 1.019, "next_O_Å": 1.54, "between_those_O_Å": 2.54, "nearest_O's_metals": "In at 2.16 Å (6 O), In at 2.20 Å (6 O), In at 2.46 Å (6 O)", "other_H_Å": 5.606, "Bader_charge_e": 0.63}], "from_the_chosen_site_Å": 3.98, "film's_change": {"furthest_move": "O by 0.52 Å", "move_over_0.5_Å": "1 O"}, "atoms_within_3.5_Å_xyz": "O -0.58 0.21 -0.36; In 1.31 -0.70 0.06; In -0.80 1.47 1.33; O 1.16 0.84 1.65; Ga -1.79 0.54 -1.67; O 0.56 -2.05 1.54; H -2.26 -0.73 1.10; O 1.95 0.51 -1.99; O -1.95 -0.51 1.99; H 2.37 1.21 -1.39; O 1.52 -2.58 -0.95; O 3.35 -0.09 0.43; O -0.89 0.91 -3.22; O -2.42 2.26 -1.12", "its_own_atoms'_wavenumbers_cm⁻¹": [3729, 2662, 1235, 1068, 856, 747, 439, 409, 396, 344, 295, 276], "formation_energy_eV": {"r²SCAN": -1.59, "HSE06": -1.3, "DD-PBE0": -1.32, "HISS": -1.51, "HSE06, relaxed": -1.3}, "to_add_for_a_free_energy_eV": {"against": "0.01 bar of H₂O", "100 °C": 0.85}, "lowest_form_of_the_other_sort": {"it_is": "a whole molecule", "its_anions": [{"atom": "O", "its_metals_(and_how_many_O_each_has)": "Ga at 2.08 Å (6 O)", "Bader_charge_e": -1.3}], "hydrogen": [{"nearest_O_Å": 1.005, "next_O_Å": 1.6, "between_those_O_Å": 2.59, "nearest_O's_metals": "Ga at 2.08 Å (6 O)", "other_H_Å": 1.619, "Bader_charge_e": 0.64}, {"nearest_O_Å": 1.004, "next_O_Å": 1.7, "between_those_O_Å": 2.7, "nearest_O's_metals": "Ga at 2.08 Å (6 O)", "other_H_Å": 1.619, "Bader_charge_e": 0.63}], "from_the_chosen_site_Å": 2.15, "film's_change": {"furthest_move": "O by 0.71 Å", "move_over_0.5_Å": "3 O", "bonds_broken": "1 In–O and 1 Ga–O", "bonds_made": "1 In–O"}, "atoms_within_3.5_Å_xyz": "O 0.00 0.00 0.00; H -0.59 -0.67 -0.46; H 0.52 0.47 -0.72; Ga 1.25 -1.00 1.32; Ga -1.66 0.61 1.87; O 1.45 1.37 -1.66; O -0.62 -0.89 2.39; O -1.67 -1.75 -1.20; O 0.75 -2.62 0.47; O 2.71 -0.80 0.04; O -2.61 1.04 0.40; O 1.69 0.48 2.40; O -0.48 3.27 0.28; In 1.48 3.00 -0.27; O 0.88 -1.53 -2.91; In 2.06 -2.45 -1.30", "its_own_atoms'_wavenumbers_cm⁻¹": [2963, 2897, 1668, 1003, 980, 881, 376, 286, 242], "formation_energy_eV": {"r²SCAN": -0.77, "HSE06": -0.49, "DD-PBE0": -0.52, "HISS": -0.67, "HSE06, relaxed": -0.5}, "to_add_for_a_free_energy_eV": {"against": "0.01 bar of H₂O", "100 °C": 0.86}}}], "two_hydroxyls_over_the_whole_molecule_eV": {"r²SCAN": -0.82, "HSE06": -0.8, "DD-PBE0": -0.81, "HISS": -0.84, "HSE06, relaxed": -0.8}, "note_on_the_runs": "A run of rough relaxations has up to four, with the time of all and the steps of the longest.", "run_times": ["rough r²SCAN relaxations of a search, in our DFT code, 47 runs (180 to 183 atoms): 198 to 3,568 s each on 4 vCPUs (AMD EPYC, Intel Xeon).", "relaxations with a learned potential, and not DFT (183 atoms): 8 s on one shared H100.", "r²SCAN relaxation and single point, in our DFT code, 4 runs (180 to 183 atoms): 201 to 839 s each on 8 vCPUs (AMD EPYC, Intel Xeon).", "single points in HSE06, DD-PBE0, HISS, with the search for lower states, in our DFT code, 2 runs (183 atoms): 52 to 58 s each on one H100.", "HSE06 relaxation and single point, in our DFT code, 2 runs (183 atoms): 25 to 29 s each on one H100.", "r²SCAN force constants by finite differences, in our DFT code, 3 runs (180 to 183 atoms): 342 to 1,097 s each on 8 vCPUs (AMD EPYC, Intel Xeon).", "the molecule H₂O in each method, with its modes, in our DFT code (3 atoms): 230 s on 8 vCPUs (AMD EPYC).", "rough r²SCAN relaxations of a search, in our DFT code (180 atoms): 47 s on 8 vCPUs (AMD EPYC).", "single points in HSE06, DD-PBE0, HISS, with the search for lower states, in our DFT code (180 atoms): 2,782 s on 16 vCPUs (Intel Xeon).", "HSE06 relaxation and single point, in our DFT code (180 atoms): 962 s on 16 vCPUs (Intel Xeon).", "single points in r²SCAN, HSE06, DD-PBE0, HISS, with the search for lower states, in our DFT code (180 atoms): 8,134 s on 32 vCPUs (Intel Xeon).", "single points in HSE06, with the search for lower states, in our DFT code (180 atoms): 44 s on one H100."]}